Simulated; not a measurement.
{"material": "amorphous MgO on GaSb", "family": "amorphous insulators on silicon, germanium and other cubic channels", "design": {"channel": "GaSb", "host": "Mg", "guest": null, "share": 0.3, "nitrogen": 0}, "what": "one periodic stack of amorphous MgO and GaSb(001), with two interfaces", "formula": "Ga48Mg99O111Sb40", "method": "A stack is periodic, with two abrupt interfaces on GaSb(001), and has no native oxide, interlayer, hydrogen or fixed charge. Both of the channel's faces end in Ga. The insulator has just enough extra anions to take the electrons of the faces' cut bonds. The insulator was melted and quenched between the faces by the learned potential PET-MAD, with every mass set to 25 u, under restraints that keep the channel whole, its back bonds free of anions, the anions apart and the film unpolarised. Then r²SCAN relaxed it for up to about eight steps at one k-point, with the channel's inner planes held, and lined up the two sides by the potentials at their atoms. The insulator's edges are medians over 6 cells of the glass alone, which PET-MAD quenched and r²SCAN relaxed. They are from PBE0 with 1/ε∞ of exact exchange, in one snapshot of PET-MAD's zero-point and 300 K vibrations. The channel's edges are HSE06's at r²SCAN's lattice, with the valence edge raised as spin–orbit coupling raises r²SCAN's. The code is our DFT code, but for the channel's lattice and spin–orbit shift and the glass's ε∞, which are VASP's.", "check_against_measurements": {"summary": "This method failed its check, against internal photoemission from one group on 12 channels and photoemission from seven groups on silicon. Between channels, a change in the insulator's conduction edge over the channel's valence edge was 0.68 eV off (root mean square), where 0.5 was allowed and predicting no change gives 0.70. A change of insulator was 0.69 eV off for electrons, against 0.64, and 0.87 for holes, against 0.92. Without silica, both were about twice as far off as predicting no change. Against internal photoemission, the conduction edges of insulators other than silica lay 0.5 eV too low on silicon, on average, and 0.5 eV too high on germanium. Barriers for holes were 0.7 eV too high on average, and Al₂O₃'s and HfO₂'s on silicon 0.9 to 2.3 eV too high. Nine of the alloy channels weren't compared, SiGe among them. The channel's gap, which the barrier for electrons subtracts, is unchecked, as are the density, the permittivity and the bonds.", "properties": {}}, "caveats": ["The potential feels no long-range field, and it sets where the ions near the interface end up, and so the interface's dipole. Melting eight pairs again in r²SCAN moved their mean barriers by up to 0.7 eV, and the standard errors leave that out.", "A stack has a gap if r²SCAN gives it over 0.3 eV at its one k-point. The others are averaged in, and the mean is unsound if they are the majority.", "By our own rule, a cell is partly crystallised if its cations' strongest Bragg peak is over half a perfect crystal's. Glassy ones have 0.15 to 0.4 of it, and some lie between.", "The hybrid's gaps of these glasses can miss those of real films by about 2 eV either way. Silica's is 9.9 eV against a measured 8.9 (Afanas'ev and Stesmans, 2000)."], "this_stack": {"electron_barrier_ev": 1.526, "hole_barrier_ev": 3.618, "r2scan_gap_at_one_k_point_ev": 1.057}, "mean_of_all_stacks": {"electron_barrier_ev": 1.693, "hole_barrier_ev": 3.451, "percent_with_a_gap": 100.0}, "partly_crystallised": false, "strongest_bragg_peak_of_the_cations": 0.175, "mean_atom_of_the_channel_faces": {"bonds_to_insulator_anions": 2.062, "bonds_to_insulator_cations": 0.5, "bonds_along_the_face": 0.0, "share_with_under_four_bonds": 0.0}, "largest_force_left_ev_angstrom": 0.076, "quench_ps": 14.1, "structure_from_learned_potential": {"lattice_angstrom": [[12.272, 0.0, 0.0], [0.0, 12.272, 0.0], [0.0, 0.0, 35.205]], "sites_fractional": [["Ga", 0.9919, 0.9706, 0.4341], ["Ga", 0.2703, 0.268, 0.4314], ["Ga", 0.9798, 0.467, 0.452], ["Ga", 0.2996, 0.7709, 0.4332], ["Ga", 0.4776, 0.9924, 0.4308], ["Ga", 0.7953, 0.2665, 0.4361], ["Ga", 0.4818, 0.4696, 0.4326], ["Ga", 0.8056, 0.7635, 0.4438], ["Sb", 0.118, 0.3793, 0.3966], ["Sb", 0.3748, 0.1291, 0.3869], ["Sb", 0.1369, 0.8661, 0.3931], ["Sb", 0.3871, 0.6212, 0.3896], ["Sb", 0.6368, 0.3669, 0.3947], ["Sb", 0.8868, 0.1197, 0.3912], ["Sb", 0.6384, 0.8723, 0.3982], ["Sb", 0.8875, 0.6144, 0.3987], ["Ga", 0.0056, 0.2529, 0.3488], ["Ga", 0.2482, 0.9992, 0.3479], ["Ga", 0.0018, 0.7464, 0.3507], ["Ga", 0.2467, 0.5006, 0.3498], ["Ga", 0.5064, 0.2532, 0.3479], ["Ga", 0.7482, 0.9993, 0.3499], ["Ga", 0.5106, 0.7561, 0.3496], ["Ga", 0.752, 0.5022, 0.351], ["Sb", 0.125, 0.125, 0.305], ["Sb", 0.375, 0.375, 0.305], ["Sb", 0.125, 0.625, 0.305], ["Sb", 0.375, 0.875, 0.305], ["Sb", 0.625, 0.125, 0.305], ["Sb", 0.875, 0.375, 0.305], ["Sb", 0.625, 0.625, 0.305], ["Sb", 0.875, 0.875, 0.305], ["Ga", 0.0, 0.0, 0.2614], ["Ga", 0.25, 0.25, 0.2614], ["Ga", 0.0, 0.5, 0.2614], ["Ga", 0.25, 0.75, 0.2614], ["Ga", 0.5, 0.0, 0.2614], ["Ga", 0.75, 0.25, 0.2614], ["Ga", 0.5, 0.5, 0.2614], ["Ga", 0.75, 0.75, 0.2614], ["Sb", 0.125, 0.375, 0.2179], ["Sb", 0.375, 0.125, 0.2179], ["Sb", 0.125, 0.875, 0.2179], ["Sb", 0.375, 0.625, 0.2179], ["Sb", 0.625, 0.375, 0.2179], ["Sb", 0.875, 0.125, 0.2179], ["Sb", 0.625, 0.875, 0.2179], ["Sb", 0.875, 0.625, 0.2179], ["Ga", 0.0, 0.25, 0.1743], ["Ga", 0.25, 0.0, 0.1743], ["Ga", 0.0, 0.75, 0.1743], ["Ga", 0.25, 0.5, 0.1743], ["Ga", 0.5, 0.25, 0.1743], ["Ga", 0.75, 0.0, 0.1743], ["Ga", 0.5, 0.75, 0.1743], ["Ga", 0.75, 0.5, 0.1743], ["Sb", 0.125, 0.125, 0.1307], ["Sb", 0.375, 0.375, 0.1307], ["Sb", 0.125, 0.625, 0.1307], ["Sb", 0.375, 0.875, 0.1307], ["Sb", 0.625, 0.125, 0.1307], ["Sb", 0.875, 0.375, 0.1307], ["Sb", 0.625, 0.625, 0.1307], ["Sb", 0.875, 0.875, 0.1307], ["Ga", 0.9983, 0.0065, 0.0866], ["Ga", 0.2373, 0.257, 0.0865], ["Ga", 0.9932, 0.5079, 0.0858], ["Ga", 0.2525, 0.7463, 0.0881], ["Ga", 0.5079, 0.997, 0.0881], ["Ga", 0.7422, 0.255, 0.0859], ["Ga", 0.501, 0.5007, 0.0865], ["Ga", 0.7475, 0.7529, 0.0875], ["Sb", 0.1078, 0.3811, 0.0402], ["Sb", 0.375, 0.1226, 0.0503], ["Sb", 0.1441, 0.8877, 0.0469], ["Sb", 0.3725, 0.6218, 0.0431], ["Sb", 0.6248, 0.3848, 0.0391], ["Sb", 0.8664, 0.1303, 0.0421], ["Sb", 0.6424, 0.887, 0.0409], ["Sb", 0.8613, 0.6317, 0.0404], ["Ga", 0.9514, 0.2808, 0.9963], ["Ga", 0.3037, 0.9781, 0.0013], ["Ga", 0.9921, 0.787, 0.0105], ["Ga", 0.2609, 0.4769, 0.9984], ["Ga", 0.4595, 0.2714, 0.0073], ["Ga", 0.7926, 0.9905, 0.9885], ["Ga", 0.491, 0.7714, 0.0068], ["Ga", 0.7548, 0.4777, 0.9818], ["O", 0.8513, 0.3667, 0.9711], ["Mg", 0.9837, 0.5807, 0.8537], ["Mg", 0.2201, 0.4561, 0.8214], ["Mg", 0.5062, 0.7303, 0.6758], ["Mg", 0.3344, 0.1638, 0.7882], ["Mg", 0.5334, 0.5786, 0.9325], ["Mg", 0.4687, 0.5261, 0.8621], ["Mg", 0.4207, 0.6355, 0.5078], ["Mg", 0.6966, 0.1662, 0.6072], ["O", 0.4733, 0.6751, 0.8914], ["O", 0.2585, 0.057, 0.8741], ["O", 0.0597, 0.456, 0.8305], ["Mg", 0.762, 0.9358, 0.8959], ["O", 0.2978, 0.5229, 0.5228], ["Mg", 0.0033, 0.7572, 0.7579], ["O", 0.157, 0.0772, 0.7943], ["O", 0.7353, 0.7224, 0.4878], ["O", 0.9074, 0.973, 0.5518], ["O", 0.8323, 0.071, 0.8759], ["O", 0.0311, 0.9529, 0.8413], ["O", 0.2905, 0.0094, 0.5155], ["O", 0.31, 0.8555, 0.8363], ["O", 0.5655, 0.712, 0.9645], ["Mg", 0.9962, 0.1167, 0.5711], ["O", 0.8189, 0.5966, 0.9466], ["Mg", 0.6808, 0.837, 0.6171], ["Mg", 0.1414, 0.2337, 0.7857], ["O", 0.5027, 0.5074, 0.4834], ["Mg", 0.3848, 0.8639, 0.7865], ["O", 0.9357, 0.923, 0.9859], ["O", 0.1383, 0.6257, 0.5775], ["Mg", 0.5613, 0.1883, 0.7149], ["Mg", 0.2538, 0.3471, 0.6382], ["O", 0.4649, 0.2389, 0.7597], ["O", 0.8095, 0.5723, 0.8603], ["O", 0.0256, 0.0251, 0.4834], ["Mg", 0.8043, 0.3028, 0.5155], ["O", 0.1554, 0.3665, 0.5785], ["Mg", 0.5572, 0.2669, 0.5535], ["Mg", 0.3004, 0.2196, 0.9515], ["Mg", 0.5121, 0.7732, 0.5619], ["O", 0.0385, 0.9147, 0.7565], ["Mg", 0.6147, 0.517, 0.5217], ["Mg", 0.7574, 0.8189, 0.7018], ["Mg", 0.158, 0.0969, 0.5024], ["O", 0.228, 0.5048, 0.6331], ["Mg", 0.6311, 0.848, 0.4946], ["Mg", 0.9699, 0.8378, 0.934], ["Mg", 0.3379, 0.1292, 0.6414], ["O", 0.9808, 0.7095, 0.893], ["O", 0.8332, 0.2291, 0.7079], ["Mg", 0.8344, 0.5927, 0.7412], ["Mg", 0.006, 0.6136, 0.5445], ["Mg", 0.5599, 0.09, 0.93], ["O", 0.8761, 0.7398, 0.7239], ["Mg", 0.3643, 0.8443, 0.6225], ["Mg", 0.9638, 0.8523, 0.5869], ["O", 0.2346, 0.1973, 0.7418], ["O", 0.6828, 0.3844, 0.5395], ["Mg", 0.402, 0.9864, 0.8585], ["Mg", 0.4857, 0.3036, 0.6433], ["O", 0.0557, 0.9679, 0.9199], ["Mg", 0.1539, 0.6026, 0.7295], ["O", 0.6194, 0.2207, 0.9046], ["Mg", 0.0612, 0.0554, 0.9654], ["Mg", 0.9455, 0.7236, 0.6722], ["O", 0.5255, 0.6064, 0.5553], ["O", 0.4954, 0.7852, 0.507], ["O", 0.5068, 0.0681, 0.4752], ["O", 0.9902, 0.5874, 0.6457], ["O", 0.0406, 0.222, 0.8682], ["Mg", 0.5202, 0.3734, 0.7849], ["O", 0.6534, 0.4612, 0.9422], ["Mg", 0.2671, 0.249, 0.564], ["O", 0.8026, 0.3202, 0.8762], ["Mg", 0.1275, 0.0996, 0.6468], ["Mg", 0.0144, 0.451, 0.7781], ["O", 0.8977, 0.7141, 0.5689], ["O", 0.4147, 0.8572, 0.676], ["O", 0.3101, 0.9199, 0.7407], ["Mg", 0.5132, 0.4524, 0.7019], ["O", 0.2243, 0.3067, 0.9126], ["Mg", 0.9451, 0.3474, 0.8481], ["O", 0.376, 0.3834, 0.6798], ["O", 0.3594, 0.2572, 0.6105], ["Mg", 0.3446, 0.542, 0.6679], ["O", 0.8003, 0.8191, 0.8559], ["Mg", 0.7449, 0.3441, 0.6816], ["Mg", 0.3285, 0.7164, 0.8662], ["Mg", 0.9651, 0.8147, 0.8479], ["O", 0.0974, 0.7445, 0.7089], ["O", 0.2321, 0.5468, 0.9527], ["O", 0.9773, 0.1113, 0.6286], ["O", 0.0467, 0.501, 0.4987], ["Mg", 0.4206, 0.9823, 0.7067], ["O", 0.2131, 0.2176, 0.6665], ["O", 0.2625, 0.0052, 0.6228], ["O", 0.6515, 0.1935, 0.8175], ["Mg", 0.5455, 0.336, 0.9322], ["Mg", 0.4514, 0.8176, 0.9248], ["O", 0.9143, 0.859, 0.4597], ["Mg", 0.8146, 0.7013, 0.8953], ["O", 0.5338, 0.7611, 0.6194], ["O", 0.4961, 0.963, 0.9037], ["O", 0.3742, 0.8944, 0.4466], ["O", 0.7931, 0.4958, 0.697], ["O", 0.9965, 0.5481, 0.736], ["Mg", 0.7277, 0.7224, 0.9675], ["O", 0.5061, 0.5674, 0.6612], ["Mg", 0.3778, 0.1354, 0.4971], ["Mg", 0.1924, 0.7646, 0.5582], ["Mg", 0.0007, 0.0217, 0.7923], ["O", 0.0529, 0.7238, 0.966], ["O", 0.4088, 0.2662, 0.5302], ["Mg", 0.7988, 0.7, 0.8187], ["O", 0.7656, 0.186, 0.4794], ["O", 0.9328, 0.232, 0.5381], ["O", 0.0834, 0.7343, 0.5148], ["Mg", 0.2063, 0.703, 0.9489], ["Mg", 0.8713, 0.9919, 0.6448], ["O", 0.2241, 0.5278, 0.7722], ["O", 0.3367, 0.3482, 0.9889], ["O", 0.2416, 0.2079, 0.4776], ["O", 0.3724, 0.3714, 0.4461], ["Mg", 0.1402, 0.8935, 0.6363], ["O", 0.1135, 0.8897, 0.5776], ["O", 0.8616, 0.3872, 0.7971], ["Mg", 0.3647, 0.598, 0.7596], ["O", 0.2809, 0.8014, 0.9155], ["Mg", 0.7061, 0.6085, 0.6691], ["Mg", 0.7205, 0.392, 0.5957], ["O", 0.2579, 0.2863, 0.8198], ["O", 0.8672, 0.374, 0.4659], ["O", 0.7262, 0.6075, 0.7826], ["O", 0.6682, 0.8364, 0.5614], ["Mg", 0.1902, 0.9661, 0.8322], ["Mg", 0.0497, 0.446, 0.6162], ["Mg", 0.2648, 0.7954, 0.6989], ["O", 0.6578, 0.1364, 0.5521], ["O", 0.9596, 0.6989, 0.8095], ["Mg", 0.1448, 0.6443, 0.6327], ["Mg", 0.2374, 0.5055, 0.5733], ["Mg", 0.3776, 0.3993, 0.5004], ["O", 0.4671, 0.2049, 0.9589], ["Mg", 0.8709, 0.0668, 0.5023], ["Mg", 0.1777, 0.0092, 0.7408], ["O", 0.0385, 0.3074, 0.7541], ["Mg", 0.1195, 0.2752, 0.7075], ["Mg", 0.362, 0.8696, 0.5038], ["O", 0.0154, 0.2068, 0.9562], ["O", 0.3447, 0.828, 0.5655], ["O", 0.3061, 0.638, 0.7087], ["O", 0.7813, 0.7448, 0.6496], ["O", 0.6344, 0.7112, 0.7089], ["Mg", 0.7752, 0.1859, 0.9109], ["Mg", 0.9194, 0.2375, 0.6562], ["Mg", 0.8856, 0.2679, 0.7595], ["O", 0.8401, 0.9624, 0.6986], ["Mg", 0.5845, 0.6488, 0.759], ["O", 0.7121, 0.5414, 0.6162], ["Mg", 0.9992, 0.9111, 0.7036], ["O", 0.5009, 0.5029, 0.7532], ["O", 0.7257, 0.0475, 0.9457], ["O", 0.5928, 0.2929, 0.6055], ["O", 0.6297, 0.0683, 0.7393], ["O", 0.3955, 0.8696, 0.9822], ["O", 0.5845, 0.4309, 0.833], ["Mg", 0.9957, 0.0658, 0.8788], ["Mg", 0.8619, 0.5971, 0.6056], ["Mg", 0.0225, 0.3699, 0.5419], ["Mg", 0.06, 0.3163, 0.9159], ["Mg", 0.2935, 0.4567, 0.9091], ["O", 0.9824, 0.4613, 0.9059], ["Mg", 0.2076, 0.2115, 0.8663], ["O", 0.9792, 0.8631, 0.6435], ["Mg", 0.7853, 0.7621, 0.5368], ["Mg", 0.7896, 0.1307, 0.8267], ["O", 0.8742, 0.1159, 0.7808], ["O", 0.7928, 0.2872, 0.6304], ["Mg", 0.5575, 0.11, 0.7866], ["O", 0.7341, 0.0015, 0.6164], ["O", 0.1265, 0.9915, 0.6864], ["Mg", 0.2194, 0.9565, 0.9157], ["O", 0.2908, 0.7167, 0.4823], ["O", 0.154, 0.1316, 0.5586], ["Mg", 0.8138, 0.4571, 0.9069], ["Mg", 0.0118, 0.873, 0.5069], ["Mg", 0.7326, 0.9873, 0.5589], ["Mg", 0.3493, 0.2504, 0.7112], ["Mg", 0.9538, 0.4821, 0.6879], ["Mg", 0.2366, 0.9896, 0.5675], ["O", 0.3053, 0.5444, 0.8589], ["O", 0.2323, 0.058, 0.963], ["Mg", 0.6466, 0.2971, 0.8574], ["O", 0.4368, 0.1327, 0.6846], ["O", 0.5919, 0.3222, 0.6888], ["O", 0.0279, 0.3555, 0.6656], ["O", 0.732, 0.9698, 0.5018], ["O", 0.8009, 0.8217, 0.9337], ["Mg", 0.562, 0.5987, 0.6085], ["Mg", 0.6446, 0.0988, 0.4969], ["O", 0.4536, 0.7215, 0.7784], ["O", 0.2334, 0.7688, 0.642], ["Mg", 0.7419, 0.4815, 0.8183], ["Mg", 0.1779, 0.61, 0.4963], ["Mg", 0.985, 0.5966, 0.9365], ["Mg", 0.788, 0.0806, 0.7306], ["O", 0.4289, 0.0358, 0.8058], ["O", 0.9423, 0.4791, 0.5749], ["O", 0.4531, 0.4494, 0.9118]]}, "structure_after_r2scan": {"lattice_angstrom": [[12.272, 0.0, 0.0], [0.0, 12.272, 0.0], [0.0, 0.0, 35.205]], "sites_fractional": [["Ga", 0.9868, 0.968, 0.4326], ["Ga", 0.264, 0.2626, 0.43], ["Ga", 0.974, 0.4645, 0.4505], ["Ga", 0.2943, 0.7673, 0.4322], ["Ga", 0.473, 0.9882, 0.4305], ["Ga", 0.7889, 0.2637, 0.4346], ["Ga", 0.4755, 0.4642, 0.4317], ["Ga", 0.7942, 0.764, 0.4416], ["Sb", 0.1145, 0.3779, 0.3961], ["Sb", 0.3725, 0.1257, 0.3862], ["Sb", 0.1336, 0.8643, 0.3926], ["Sb", 0.3855, 0.619, 0.3893], ["Sb", 0.6331, 0.3659, 0.3941], ["Sb", 0.885, 0.1192, 0.3907], ["Sb", 0.6352, 0.8729, 0.3977], ["Sb", 0.8833, 0.6137, 0.3986], ["Ga", 0.0041, 0.2518, 0.3484], ["Ga", 0.2456, 0.9966, 0.3474], ["Ga", 0.9993, 0.7437, 0.3506], ["Ga", 0.2446, 0.4989, 0.3498], ["Ga", 0.5041, 0.2511, 0.3477], ["Ga", 0.7472, 0.999, 0.3496], ["Ga", 0.5095, 0.7547, 0.3496], ["Ga", 0.7512, 0.5014, 0.3509], ["Sb", 0.125, 0.125, 0.305], ["Sb", 0.375, 0.375, 0.305], ["Sb", 0.125, 0.625, 0.305], ["Sb", 0.375, 0.875, 0.305], ["Sb", 0.625, 0.125, 0.305], ["Sb", 0.875, 0.375, 0.305], ["Sb", 0.625, 0.625, 0.305], ["Sb", 0.875, 0.875, 0.305], ["Ga", 0.0, 0.0, 0.2614], ["Ga", 0.25, 0.25, 0.2614], ["Ga", 0.0, 0.5, 0.2614], ["Ga", 0.25, 0.75, 0.2614], ["Ga", 0.5, 0.0, 0.2614], ["Ga", 0.75, 0.25, 0.2614], ["Ga", 0.5, 0.5, 0.2614], ["Ga", 0.75, 0.75, 0.2614], ["Sb", 0.125, 0.375, 0.2179], ["Sb", 0.375, 0.125, 0.2179], ["Sb", 0.125, 0.875, 0.2179], ["Sb", 0.375, 0.625, 0.2179], ["Sb", 0.625, 0.375, 0.2179], ["Sb", 0.875, 0.125, 0.2179], ["Sb", 0.625, 0.875, 0.2179], ["Sb", 0.875, 0.625, 0.2179], ["Ga", 0.0, 0.25, 0.1743], ["Ga", 0.25, 0.0, 0.1743], ["Ga", 0.0, 0.75, 0.1743], ["Ga", 0.25, 0.5, 0.1743], ["Ga", 0.5, 0.25, 0.1743], ["Ga", 0.75, 0.0, 0.1743], ["Ga", 0.5, 0.75, 0.1743], ["Ga", 0.75, 0.5, 0.1743], ["Sb", 0.125, 0.125, 0.1307], ["Sb", 0.375, 0.375, 0.1307], ["Sb", 0.125, 0.625, 0.1307], ["Sb", 0.375, 0.875, 0.1307], ["Sb", 0.625, 0.125, 0.1307], ["Sb", 0.875, 0.375, 0.1307], ["Sb", 0.625, 0.625, 0.1307], ["Sb", 0.875, 0.875, 0.1307], ["Ga", 0.999, 0.0062, 0.0863], ["Ga", 0.2371, 0.2557, 0.0864], ["Ga", 0.9944, 0.506, 0.0856], ["Ga", 0.2528, 0.7453, 0.0878], ["Ga", 0.5083, 0.9968, 0.0882], ["Ga", 0.7423, 0.2537, 0.0855], ["Ga", 0.5012, 0.5002, 0.0861], ["Ga", 0.7492, 0.7505, 0.0872], ["Sb", 0.1055, 0.3758, 0.0395], ["Sb", 0.3712, 0.1172, 0.05], ["Sb", 0.1416, 0.8843, 0.0459], ["Sb", 0.3699, 0.618, 0.042], ["Sb", 0.6204, 0.379, 0.0382], ["Sb", 0.8634, 0.1246, 0.0417], ["Sb", 0.6394, 0.8823, 0.0409], ["Sb", 0.8606, 0.6264, 0.0401], ["Ga", 0.949, 0.2727, 0.9957], ["Ga", 0.302, 0.9718, 0.0004], ["Ga", 0.9892, 0.7805, 0.0104], ["Ga", 0.2591, 0.4701, 0.9978], ["Ga", 0.4559, 0.2634, 0.0064], ["Ga", 0.7867, 0.9819, 0.9889], ["Ga", 0.4894, 0.7657, 0.0059], ["Ga", 0.7495, 0.4671, 0.9812], ["O", 0.8498, 0.3592, 0.9702], ["Mg", 0.9765, 0.5677, 0.8542], ["Mg", 0.2112, 0.4465, 0.8213], ["Mg", 0.4973, 0.7216, 0.6748], ["Mg", 0.3248, 0.1509, 0.7877], ["Mg", 0.5286, 0.5678, 0.9322], ["Mg", 0.4617, 0.5157, 0.8617], ["Mg", 0.412, 0.6311, 0.5065], ["Mg", 0.6894, 0.1563, 0.6063], ["O", 0.4697, 0.6644, 0.8904], ["O", 0.2529, 0.0468, 0.8735], ["O", 0.0505, 0.4433, 0.8297], ["Mg", 0.7523, 0.924, 0.8963], ["O", 0.2886, 0.5185, 0.5214], ["Mg", 0.9922, 0.7479, 0.7577], ["O", 0.1504, 0.0662, 0.7937], ["O", 0.7302, 0.719, 0.4863], ["O", 0.9015, 0.9654, 0.55], ["O", 0.825, 0.0584, 0.8756], ["O", 0.0234, 0.9415, 0.8413], ["O", 0.2833, 0.0042, 0.5149], ["O", 0.3024, 0.8443, 0.8362], ["O", 0.5613, 0.7038, 0.9633], ["Mg", 0.9877, 0.1065, 0.5702], ["O", 0.8118, 0.5859, 0.9458], ["Mg", 0.6734, 0.8285, 0.616], ["Mg", 0.1338, 0.2236, 0.7854], ["O", 0.4933, 0.5022, 0.4825], ["Mg", 0.3752, 0.853, 0.7861], ["O", 0.9295, 0.9136, 0.9856], ["O", 0.1301, 0.6183, 0.5763], ["Mg", 0.5539, 0.1771, 0.7139], ["Mg", 0.2462, 0.3366, 0.6382], ["O", 0.4575, 0.2274, 0.759], ["O", 0.8018, 0.5601, 0.8596], ["O", 0.0179, 0.0199, 0.482], ["Mg", 0.7979, 0.2996, 0.514], ["O", 0.1474, 0.3586, 0.5761], ["Mg", 0.5482, 0.2572, 0.5531], ["Mg", 0.2945, 0.2113, 0.9518], ["Mg", 0.5011, 0.7668, 0.5615], ["O", 0.0291, 0.9045, 0.756], ["Mg", 0.601, 0.5051, 0.5218], ["Mg", 0.7479, 0.8072, 0.7013], ["Mg", 0.1499, 0.0913, 0.5018], ["O", 0.2186, 0.494, 0.6317], ["Mg", 0.6269, 0.8434, 0.4965], ["Mg", 0.9635, 0.8282, 0.9341], ["Mg", 0.3282, 0.1192, 0.6416], ["O", 0.9734, 0.698, 0.8925], ["O", 0.8228, 0.2164, 0.7072], ["Mg", 0.8253, 0.5801, 0.7408], ["Mg", 0.9979, 0.6053, 0.5438], ["Mg", 0.5538, 0.0788, 0.93], ["O", 0.8656, 0.7273, 0.7235], ["Mg", 0.3522, 0.8401, 0.6223], ["Mg", 0.9547, 0.8432, 0.5859], ["O", 0.2265, 0.1892, 0.7413], ["O", 0.6746, 0.3758, 0.5387], ["Mg", 0.3959, 0.975, 0.858], ["Mg", 0.4772, 0.2931, 0.6428], ["O", 0.0511, 0.9581, 0.9202], ["Mg", 0.143, 0.592, 0.7294], ["O", 0.6121, 0.2084, 0.9035], ["Mg", 0.0569, 0.0457, 0.9659], ["Mg", 0.9373, 0.7129, 0.6722], ["O", 0.5159, 0.5992, 0.5546], ["O", 0.4883, 0.7805, 0.5064], ["O", 0.4992, 0.0653, 0.4745], ["O", 0.9818, 0.5766, 0.6448], ["O", 0.0337, 0.2104, 0.868], ["Mg", 0.5065, 0.3637, 0.7843], ["O", 0.6481, 0.4492, 0.9416], ["Mg", 0.2588, 0.2408, 0.5637], ["O", 0.7947, 0.3096, 0.8758], ["Mg", 0.1175, 0.0893, 0.6462], ["Mg", 0.0033, 0.4382, 0.7776], ["O", 0.8886, 0.703, 0.5687], ["O", 0.4059, 0.848, 0.6753], ["O", 0.3013, 0.9091, 0.74], ["Mg", 0.5042, 0.4429, 0.7009], ["O", 0.2186, 0.297, 0.9122], ["Mg", 0.9366, 0.3349, 0.8478], ["O", 0.3665, 0.3735, 0.6792], ["O", 0.3507, 0.2468, 0.61], ["Mg", 0.3346, 0.5321, 0.6671], ["O", 0.7909, 0.8072, 0.8555], ["Mg", 0.7358, 0.333, 0.6811], ["Mg", 0.3233, 0.706, 0.8666], ["Mg", 0.9559, 0.8032, 0.8479], ["O", 0.0866, 0.7338, 0.7084], ["O", 0.229, 0.539, 0.952], ["O", 0.9675, 0.1006, 0.6276], ["O", 0.0401, 0.4955, 0.4974], ["Mg", 0.4162, 0.9712, 0.7072], ["O", 0.2027, 0.2069, 0.6655], ["O", 0.2553, 0.9944, 0.6222], ["O", 0.6456, 0.1782, 0.8164], ["Mg", 0.5402, 0.3251, 0.9314], ["Mg", 0.4491, 0.8077, 0.9244], ["O", 0.9075, 0.8552, 0.4557], ["Mg", 0.8075, 0.6894, 0.8953], ["O", 0.5273, 0.7533, 0.6183], ["O", 0.494, 0.9516, 0.9022], ["O", 0.3685, 0.8907, 0.4455], ["O", 0.7843, 0.4851, 0.6954], ["O", 0.9874, 0.5346, 0.735], ["Mg", 0.7235, 0.7128, 0.9677], ["O", 0.4964, 0.5579, 0.6599], ["Mg", 0.3694, 0.1304, 0.4963], ["Mg", 0.1819, 0.7586, 0.5575], ["Mg", 0.9939, 0.0105, 0.7924], ["O", 0.047, 0.7145, 0.9656], ["O", 0.4004, 0.2616, 0.5293], ["Mg", 0.7905, 0.6864, 0.8187], ["O", 0.7567, 0.1845, 0.4778], ["O", 0.9251, 0.2214, 0.5354], ["O", 0.0716, 0.73, 0.514], ["Mg", 0.2012, 0.6949, 0.9499], ["Mg", 0.8626, 0.9808, 0.6445], ["O", 0.2142, 0.5189, 0.7721], ["O", 0.3347, 0.3419, 0.9875], ["O", 0.2339, 0.2021, 0.4761], ["O", 0.3662, 0.3664, 0.4445], ["Mg", 0.1299, 0.883, 0.636], ["O", 0.1047, 0.8824, 0.5779], ["O", 0.8521, 0.3754, 0.7962], ["Mg", 0.3543, 0.5877, 0.7589], ["O", 0.2768, 0.792, 0.916], ["Mg", 0.6974, 0.5991, 0.6683], ["Mg", 0.711, 0.3826, 0.5954], ["O", 0.251, 0.276, 0.8193], ["O", 0.863, 0.3697, 0.4639], ["O", 0.7168, 0.5955, 0.7821], ["O", 0.6612, 0.8279, 0.5593], ["Mg", 0.1829, 0.9557, 0.8325], ["Mg", 0.0424, 0.435, 0.6153], ["Mg", 0.2555, 0.7847, 0.6986], ["O", 0.6496, 0.1276, 0.5514], ["O", 0.951, 0.6878, 0.8089], ["Mg", 0.1359, 0.6345, 0.6317], ["Mg", 0.2285, 0.4978, 0.5718], ["Mg", 0.3672, 0.3944, 0.4992], ["O", 0.4617, 0.1947, 0.9582], ["Mg", 0.865, 0.068, 0.5013], ["Mg", 0.1686, 0.9975, 0.7402], ["O", 0.0291, 0.2947, 0.7534], ["Mg", 0.1118, 0.2648, 0.7072], ["Mg", 0.3544, 0.8649, 0.5029], ["O", 0.0127, 0.1972, 0.9559], ["O", 0.3354, 0.8215, 0.5647], ["O", 0.2947, 0.6268, 0.708], ["O", 0.7715, 0.7349, 0.6487], ["O", 0.6242, 0.6999, 0.7082], ["Mg", 0.7676, 0.1746, 0.9101], ["Mg", 0.9104, 0.2263, 0.6558], ["Mg", 0.8763, 0.2547, 0.7592], ["O", 0.8307, 0.9506, 0.6979], ["Mg", 0.5751, 0.6383, 0.7587], ["O", 0.7033, 0.5332, 0.6145], ["Mg", 0.99, 0.9002, 0.7032], ["O", 0.4902, 0.4922, 0.7523], ["O", 0.7195, 0.0373, 0.9455], ["O", 0.5839, 0.2836, 0.6048], ["O", 0.6179, 0.0528, 0.7376], ["O", 0.3969, 0.8661, 0.9812], ["O", 0.5751, 0.4175, 0.8317], ["Mg", 0.9885, 0.0544, 0.8793], ["Mg", 0.8553, 0.5861, 0.6057], ["Mg", 0.016, 0.3605, 0.5403], ["Mg", 0.0542, 0.3069, 0.9156], ["Mg", 0.2882, 0.4468, 0.9091], ["O", 0.9766, 0.4519, 0.905], ["Mg", 0.2014, 0.2015, 0.8662], ["O", 0.9693, 0.8518, 0.6427], ["Mg", 0.77, 0.7364, 0.5377], ["Mg", 0.7812, 0.1123, 0.826], ["O", 0.8658, 0.1019, 0.7801], ["O", 0.7849, 0.2774, 0.6295], ["Mg", 0.5487, 0.0979, 0.7855], ["O", 0.7274, 0.9914, 0.6149], ["O", 0.1159, 0.9815, 0.6857], ["Mg", 0.2147, 0.9474, 0.9158], ["O", 0.2825, 0.713, 0.4811], ["O", 0.1452, 0.1239, 0.558], ["Mg", 0.8075, 0.4458, 0.9069], ["Mg", 0.9944, 0.8674, 0.5054], ["Mg", 0.7294, 0.978, 0.557], ["Mg", 0.3432, 0.2406, 0.7117], ["Mg", 0.945, 0.471, 0.687], ["Mg", 0.228, 0.9818, 0.567], ["O", 0.2978, 0.5342, 0.8585], ["O", 0.2293, 0.0508, 0.9623], ["Mg", 0.6396, 0.2833, 0.8561], ["O", 0.4285, 0.1225, 0.6841], ["O", 0.5828, 0.312, 0.688], ["O", 0.0192, 0.3447, 0.6646], ["O", 0.7263, 0.9676, 0.4999], ["O", 0.7957, 0.8104, 0.9332], ["Mg", 0.5533, 0.5916, 0.6077], ["Mg", 0.638, 0.0949, 0.4959], ["O", 0.4433, 0.7112, 0.777], ["O", 0.2242, 0.759, 0.6414], ["Mg", 0.7327, 0.4689, 0.8178], ["Mg", 0.1686, 0.6069, 0.4952], ["Mg", 0.9777, 0.5862, 0.9367], ["Mg", 0.7781, 0.0672, 0.7303], ["O", 0.4202, 0.0235, 0.8046], ["O", 0.9351, 0.4691, 0.5735], ["O", 0.4477, 0.4391, 0.9111]]}, "definitions": "The barrier for holes is the channel's valence edge less the insulator's, and that for electrons is the insulator's conduction edge less the channel's. By our own rule, the glass's valence edge passes over one filled level for every 20 anions, which in oxides usually puts it 0.2 to 0.7 eV under the highest, and with nitrogen can put it further. Its conduction edge passes over up to as many empty levels that are spread over fewer than ten atoms.", "run_times": ["r²SCAN and HSE06 on the channel's crystal in our DFT code (8 atoms): 64 s on 16 vCPUs (AMD EPYC).", "melt, quench and vibrations of the glass with PET-MAD, 6 runs (132 atoms): 2,167 to 2,276 s each on 4 vCPUs (AMD EPYC).", "r²SCAN relaxation of the glass in our DFT code, 6 runs (132 atoms): 111 to 925 s each on 16 vCPUs (AMD EPYC, Intel Xeon).", "levels of the glass in our DFT code, once with HSE06 and twice with dielectric-dependent PBE0, 6 runs (132 atoms): 323 to 548 s each on 16 vCPUs (AMD EPYC).", "melt and quench of the insulator on the channel with PET-MAD, 10 runs (298 atoms): 864 to 1,946 s each on 16 vCPUs (AMD EPYC, Intel Xeon).", "r²SCAN relaxation of the stack in our DFT code, 10 runs (298 atoms): 398 to 759 s each on 16 vCPUs (AMD EPYC, Intel Xeon)."]}